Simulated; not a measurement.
{"material": "amorphous SiO₂/largely crystalline HfO₂ with an oxide layer of Lu", "family": "dipole layers between amorphous silica and largely crystalline hafnia", "design": {"dopant": "Lu", "codopant": null, "share": 50}, "added_cations_1e14_per_cm2": {"Lu": 7.26}, "method": "Learned potentials made this structure. NEP89 quenched the two films, and PET-MAD relaxed them, and then, with every mass set to 25 u, melted the middle of the stack at 5000 K, held it at 3200 K for 4.5 ps, cooled it to 1400 K in 9 ps and then to 100 K, and relaxed it. r²SCAN at 500 eV (PAW, Γ point, dipole correction) then relaxed it for up to 12 steps, towards 0.12 eV/Å. Atoms tagged 0 stayed where the potentials put them, and those tagged 2 moved as one body. The undoped stacks' and crystalline oxides' values were calculated beforehand in the DFT code, with the same PAW files. A threshold shift is the vacuum step of a blank, which is the same stack with a layer of HfO₂, less this stack's.", "check_against_measurements": "This method missed its check: for six elements, differences between mean shifts were 0.32 V off, where 0.25 was allowed and predicting no change gives 0.44. That supports a large change's direction, and not its size. The other quantities are unchecked. No measured shift was compared for Lu.", "limits": "There is no silicon channel, gate metal or fixed charge, and the layer was put at the interface by hand. The potentials have no explicit long-range electrostatics. PET-MAD's energies favour large dipoles more than r²SCAN's do, so it probably exaggerates differences between layers. The slab's free faces can set its gap. The melt's height is fixed by an assumed volume for each oxide, which the added thickness mostly repeats.", "note": "This is one small glass. Its step scatters from glass to glass by 0.6 to 1.2 V, depending on the layer, so only the mean of many is a prediction. A state's shares are as the DFT code divides it among the atoms, and another division would give other shares.", "zero_of_the_shifts": "The blank only adds HfO₂ to HfO₂, which should shift nothing, yet its vacuum step lies 0.26 ± 0.05 V from that of the stack with no layer, for an unknown cause. So the zero of these shifts is unsure by about that much, and those from the blank were mostly more negative than the measured ones. This layer's mean shift is negative from the blank and positive from the stack with no layer, so the calculation doesn't show which way it moves a threshold.", "threshold_shift_of_all_cells_V": {"mean": -0.252, "standard_error": 0.076, "cells": 128, "mean_from_the_stack_with_no_layer": 0.013}, "r2SCAN": {"vacuum_step_hafnia_less_silica_eV": 0.034, "slab_gap_eV": 3.226, "highest_filled_state_shares": {"Si": 0.0, "O": 0.84, "Hf": 0.03, "Lu": 0.13}, "lowest_empty_state_shares": {"Si": 0.25, "O": 0.66, "Hf": 0.0, "Lu": 0.09}, "threshold_shift_V": -0.885, "largest_force_left_eV_per_angstrom": 0.093, "dopants": {"Lu": {"effective_coordination_number": 4.55, "oxygen_bond_angstrom": 2.159, "share_of_its_oxygens_on_Si": 0.46, "share_of_its_oxygens_on_Hf": 0.46}}, "Si_O_Si_bridges": 43, "oxygens_on_one_Si": 10, "O_O_bonds": 0}, "structure_from_the_learned_potentials": {"cell_angstrom": [10.5, 10.5, 29.0], "elements": "Si O Si O O O O O O Si O O O O Si Si O Si O Si O O O O Si O Si Si O O Si O O Si Si Si O O O Si O Si O O O Si Si Si Si O O O O O O O O O O O Si Si O O Si O O Si O O O O O O O Hf Hf O O Hf O O O Hf O O Hf O Hf O O Hf O Hf O O Hf Hf O O Hf O O Hf O O O O Hf Hf Hf O O O O O Hf O Hf O O O O O O O O Hf Hf O O O Hf Hf Hf O O O O O O Hf Hf O Lu O O O Lu Lu O O O Lu O O O Lu O Lu Lu Lu O O", "tags": "00010100001101010001111001111001111101100101001000011001000111011110001111212111112121212121211111221211212122221112212222211211122122121222122211111111111111111111", "positions_angstrom": [[9.522, 5.212, 6.536], [1.116, 10.161, 7.747], [8.882, 2.516, 6.53], [0.563, 0.257, 12.832], [2.77, 6.05, 5.704], [7.874, 1.778, 13.372], [8.828, 3.955, 5.753], [6.67, 3.954, 9.102], [2.35, 8.626, 5.822], [1.227, 9.735, 6.157], [0.366, 8.335, 12.421], [9.678, 5.991, 12.92], [7.623, 1.512, 6.262], [4.28, 8.452, 10.023], [9.323, 7.994, 6.476], [3.22, 4.469, 9.297], [2.025, 3.406, 5.442], [4.542, 7.228, 8.987], [2.175, 1.933, 7.492], [2.874, 9.243, 10.223], [8.212, 0.956, 10.79], [0.628, 1.817, 9.514], [6.868, 6.071, 15.08], [5.944, 7.46, 8.168], [6.15, 8.318, 6.788], [2.766, 9.463, 11.823], [0.238, 6.765, 12.002], [0.031, 8.117, 9.464], [2.832, 0.247, 9.567], [8.635, 5.38, 7.904], [1.447, 2.0, 6.035], [7.323, 9.04, 10.627], [6.108, 2.353, 11.14], [6.911, 9.12, 12.252], [1.032, 1.849, 13.046], [0.401, 3.247, 10.31], [1.71, 0.561, 5.314], [4.212, 3.208, 9.794], [3.339, 4.591, 13.294], [3.375, 7.465, 6.272], [9.518, 6.581, 5.694], [7.187, 1.344, 12.017], [7.717, 8.217, 6.368], [4.152, 5.782, 9.676], [3.365, 7.484, 7.898], [2.111, 4.739, 6.418], [1.485, 9.4, 12.836], [8.258, 4.146, 8.879], [6.875, 0.624, 7.429], [3.033, 4.495, 7.713], [9.944, 7.774, 7.982], [8.2, 9.146, 13.213], [0.501, 2.87, 11.872], [5.924, 9.937, 6.881], [8.842, 2.826, 8.127], [9.818, 9.492, 9.943], [4.935, 7.755, 5.817], [0.576, 4.932, 6.916], [10.242, 9.147, 5.788], [1.624, 8.383, 9.676], [8.331, 10.097, 9.887], [5.766, 2.678, 9.555], [5.98, 1.523, 8.421], [10.245, 6.843, 10.434], [2.5, 5.957, 13.61], [9.445, 4.023, 10.083], [5.857, 8.07, 12.824], [1.67, 0.915, 8.644], [10.326, 1.927, 6.158], [8.086, 10.448, 8.274], [1.769, 4.18, 9.982], [1.802, 6.278, 12.154], [8.139, 0.47, 16.048], [0.427, 7.052, 17.777], [1.307, 4.78, 23.681], [1.214, 10.361, 18.193], [8.313, 6.225, 22.151], [0.709, 10.175, 16.312], [6.378, 6.621, 17.858], [10.196, 7.735, 19.531], [10.148, 1.434, 18.006], [1.269, 1.157, 20.03], [6.556, 2.39, 21.675], [10.203, 2.676, 19.522], [1.301, 2.337, 23.619], [9.654, 9.441, 18.607], [3.056, 3.633, 23.258], [8.254, 3.478, 15.9], [6.557, 3.64, 23.262], [1.598, 3.596, 19.434], [4.81, 10.031, 23.678], [3.05, 2.197, 19.595], [10.054, 7.632, 21.66], [2.932, 7.702, 19.346], [8.236, 1.552, 19.823], [6.872, 9.481, 18.5], [8.332, 0.327, 18.009], [4.824, 10.241, 17.851], [6.56, 10.359, 21.865], [8.313, 10.037, 23.676], [6.365, 2.5, 19.488], [3.06, 5.104, 21.866], [1.288, 6.38, 20.065], [6.482, 7.76, 19.492], [10.057, 10.359, 21.854], [4.514, 3.568, 19.392], [3.055, 2.382, 21.67], [1.34, 6.012, 14.711], [4.811, 0.974, 22.156], [10.06, 8.886, 23.244], [1.308, 0.971, 22.143], [10.049, 2.386, 21.664], [2.678, 8.838, 17.599], [9.848, 8.458, 15.129], [9.74, 4.378, 18.661], [8.309, 2.344, 23.627], [4.811, 6.222, 22.154], [9.264, 5.907, 15.998], [3.062, 8.885, 23.248], [6.571, 7.638, 21.669], [3.064, 7.631, 21.665], [3.062, 10.355, 21.857], [4.804, 4.783, 23.686], [4.628, 8.838, 19.326], [8.327, 6.953, 19.938], [1.31, 7.589, 23.613], [4.834, 1.116, 20.039], [1.087, 5.133, 18.157], [7.646, 5.148, 16.807], [8.32, 7.594, 23.626], [6.56, 5.11, 21.872], [4.99, 9.769, 15.961], [8.308, 0.978, 22.149], [1.31, 6.217, 22.147], [4.939, 5.195, 18.326], [4.803, 2.34, 23.631], [6.279, 1.416, 17.744], [4.816, 7.59, 23.624], [8.31, 4.788, 23.683], [10.059, 5.104, 21.862], [4.874, 6.422, 20.035], [6.566, 8.887, 23.254], [10.056, 3.634, 23.254], [1.311, 10.031, 23.668], [10.362, 4.273, 15.116], [3.747, 6.831, 14.279], [6.142, 0.11, 12.342], [3.076, 0.934, 18.023], [4.385, 8.857, 14.177], [9.691, 0.006, 14.731], [0.231, 2.226, 14.371], [1.241, 4.082, 16.585], [2.628, 1.724, 12.999], [4.154, 2.895, 12.436], [5.478, 3.067, 13.972], [5.438, 4.362, 16.557], [2.222, 9.092, 14.224], [6.868, 2.084, 15.347], [6.933, 4.189, 18.678], [5.108, 5.08, 14.67], [8.521, 7.174, 14.269], [1.188, 8.022, 15.963], [1.374, 8.958, 19.764], [3.101, 6.024, 18.053]]}, "structure_after_r2SCAN": {"cell_angstrom": [10.5, 10.5, 29.0], "elements": "Si O Si O O O O O O Si O O O O Si Si O Si O Si O O O O Si O Si Si O O Si O O Si Si Si O O O Si O Si O O O Si Si Si Si O O O O O O O O O O O Si Si O O Si O O Si O O O O O O O Hf Hf O O Hf O O O Hf O O Hf O Hf O O Hf O Hf O O Hf Hf O O Hf O O Hf O O O O Hf Hf Hf O O O O O Hf O Hf O O O O O O O O Hf Hf O O O Hf Hf Hf O O O O O O Hf Hf O Lu O O O Lu Lu O O O Lu O O O Lu O Lu Lu Lu O O", "tags": "00010100001101010001111001111001111101100101001000011001000111011110001111212111112121212121211111221211212122221112212222211211122122121222122211111111111111111111", "positions_angstrom": [[9.522, 5.212, 6.536], [1.116, 10.161, 7.747], [8.882, 2.516, 6.53], [0.442, 0.315, 12.71], [2.77, 6.05, 5.704], [7.707, 1.716, 13.353], [8.828, 3.955, 5.753], [6.67, 3.954, 9.102], [2.35, 8.626, 5.822], [1.227, 9.735, 6.157], [0.242, 8.351, 12.361], [9.584, 5.967, 12.861], [7.623, 1.512, 6.262], [4.241, 8.452, 10.012], [9.323, 7.994, 6.476], [3.212, 4.484, 9.291], [2.025, 3.406, 5.442], [4.542, 7.228, 8.987], [2.175, 1.933, 7.492], [2.829, 9.228, 10.212], [8.109, 0.934, 10.781], [0.633, 1.828, 9.507], [6.773, 6.276, 15.024], [5.944, 7.46, 8.168], [6.15, 8.318, 6.788], [2.663, 9.464, 11.802], [0.144, 6.77, 11.963], [-0.014, 8.123, 9.472], [2.828, 0.238, 9.559], [8.635, 5.38, 7.904], [1.447, 2.0, 6.035], [7.197, 9.023, 10.49], [6.03, 2.364, 11.114], [6.723, 9.1, 12.095], [0.953, 1.868, 13.05], [0.404, 3.266, 10.295], [1.71, 0.561, 5.314], [4.183, 3.205, 9.734], [3.177, 4.644, 13.243], [3.375, 7.465, 6.272], [9.518, 6.581, 5.694], [7.045, 1.316, 11.983], [7.717, 8.217, 6.368], [4.158, 5.782, 9.671], [3.365, 7.484, 7.898], [2.111, 4.739, 6.418], [1.331, 9.447, 12.777], [8.258, 4.146, 8.879], [6.875, 0.624, 7.429], [3.033, 4.495, 7.713], [9.944, 7.774, 7.982], [8.016, 9.184, 13.035], [0.56, 2.925, 11.851], [5.924, 9.937, 6.881], [8.842, 2.826, 8.127], [9.766, 9.49, 9.955], [4.935, 7.755, 5.817], [0.576, 4.932, 6.916], [10.242, 9.147, 5.788], [1.583, 8.375, 9.65], [8.275, 10.086, 9.88], [5.746, 2.687, 9.539], [5.98, 1.523, 8.421], [10.16, 6.836, 10.396], [2.379, 6.034, 13.554], [9.444, 4.027, 10.076], [5.67, 8.046, 12.646], [1.67, 0.915, 8.644], [10.326, 1.927, 6.158], [8.086, 10.448, 8.274], [1.757, 4.209, 9.955], [1.711, 6.32, 12.07], [7.807, 0.609, 15.909], [0.091, 7.363, 17.597], [0.901, 5.08, 23.448], [0.836, 10.667, 18.009], [7.906, 6.525, 21.918], [0.403, 10.394, 16.141], [6.054, 6.842, 17.63], [9.818, 8.019, 19.329], [9.742, 1.708, 17.8], [0.856, 1.474, 19.798], [6.149, 2.689, 21.442], [9.777, 2.965, 19.286], [0.894, 2.637, 23.385], [9.264, 9.716, 18.439], [2.65, 3.932, 23.024], [7.949, 3.663, 15.771], [6.151, 3.939, 23.029], [1.139, 3.919, 19.222], [4.404, 10.331, 23.445], [2.632, 2.532, 19.362], [9.648, 7.932, 21.427], [2.565, 7.946, 19.156], [7.832, 1.834, 19.616], [6.459, 9.724, 18.302], [7.925, 0.553, 17.867], [4.368, 10.463, 17.682], [6.154, 10.659, 21.631], [7.907, 10.337, 23.442], [5.94, 2.758, 19.277], [2.654, 5.403, 21.633], [0.898, 6.646, 19.838], [6.092, 7.994, 19.266], [9.65, 10.658, 21.621], [4.11, 3.85, 19.091], [2.649, 2.682, 21.437], [1.199, 6.158, 14.622], [4.404, 1.274, 21.922], [9.654, 9.186, 23.011], [0.902, 1.271, 21.91], [9.643, 2.686, 21.431], [2.432, 9.159, 17.436], [9.671, 8.636, 14.951], [9.274, 4.672, 18.349], [7.902, 2.644, 23.394], [4.404, 6.522, 21.921], [9.168, 6.011, 15.894], [2.655, 9.184, 23.015], [6.164, 7.937, 21.436], [2.657, 7.931, 21.432], [2.656, 10.655, 21.624], [4.398, 5.083, 23.453], [4.255, 9.098, 19.188], [7.947, 7.201, 19.711], [0.903, 7.889, 23.38], [4.402, 1.404, 19.803], [0.698, 5.404, 17.881], [7.526, 5.316, 16.794], [7.914, 7.893, 23.393], [6.153, 5.41, 21.639], [4.699, 10.025, 15.783], [7.902, 1.278, 21.916], [0.903, 6.517, 21.914], [4.572, 5.466, 18.018], [4.397, 2.64, 23.398], [5.907, 1.68, 17.531], [4.409, 7.89, 23.391], [7.903, 5.088, 23.449], [9.653, 5.404, 21.628], [4.471, 6.669, 19.777], [6.159, 9.187, 23.021], [9.649, 3.933, 23.02], [0.905, 10.331, 23.435], [10.133, 4.379, 14.919], [3.634, 6.935, 14.136], [5.952, 0.091, 12.195], [2.675, 1.242, 17.816], [4.233, 8.998, 14.022], [9.354, 0.189, 14.574], [0.027, 2.269, 14.277], [0.951, 4.183, 16.441], [2.548, 1.718, 13.118], [3.975, 2.945, 12.371], [5.403, 3.221, 13.757], [5.117, 4.538, 16.318], [2.081, 9.193, 14.162], [6.523, 2.246, 15.33], [6.557, 4.441, 18.52], [5.093, 5.269, 14.426], [8.417, 7.264, 14.162], [0.981, 8.252, 15.854], [1.011, 9.239, 19.536], [2.71, 6.304, 17.79]]}, "run_times": ["melt and quench of 2 cells with the learned potential PET-MAD, 64 runs (164 atoms): 2,737 to 4,659 s each on 4 vCPUs (AMD EPYC, Intel Xeon).", "r²SCAN relaxation, 128 runs (164 atoms): 130 to 1,307 s each on 16 vCPUs (AMD EPYC, Intel Xeon).", "HSE06 single point, 4 runs (164 atoms): 473 to 563 s each on 16 vCPUs (AMD EPYC)."]}